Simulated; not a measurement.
{"formula": "Ba(PF6)F", "space_group": "P-1", "property": "point defect", "of": {"defect": "Ho on Ba's site"}, "method": {"name": "HSE06 supercell at one k-point, with the atoms held where r²SCAN left them after a search in PBEsol, and corrected for its size, with the 4f electrons of Ho held in the core, as many as Ho³⁺ has", "program": "VASP 6.6.1, with our DFT code for the band gap and the permittivities, and pydefect 0.10.1 for the correction", "known_error": "This sort of defect wasn't checked systematically, but donors' levels deeper than 0.1 eV were 0.3 eV from measured ones on average, and anion vacancies' 0.5 eV; any level at which the 4f shell of Ho gains or loses an electron is missing, and so is any charge that needs one."}, "notes": ["Charges from +1 to −1 were calculated, in a supercell of 90 atoms whose images lie 10.7 Å apart. There, at one mean-value k-point, away from Γ, VASP relaxed twelve defect structures with PBEsol, and then, with r²SCAN, the best at each charge that the defect held. A relaxation stops, often at its first step in the second functional, once it is predicted to gain under 4 meV more in the first or 8 meV in the second, and that gain is counted. One that runs out of steps may have up to 50 meV left. The size correction (after Kumagai and Oba) uses a static permittivity of 6.5 to 7.9 by axis.", "The 4f electrons of Ho are held in the core, so any band edge, level or trapping that they would bring is left out.", "This Ho has its usual valence at a charge of +1, so at −1 the last electrons may be trapped on the host's atoms beside it. Only the nearest neighbours are listed, so longer bonds may be left out.", "The remaining notes are on the crystal's structure and ground state.", "The gap of a halide in r²SCAN is typically 25 to 35% too narrow, by our tests."], "caution": "Some of these results are doubtful; see the notes after them.", "structure": {"cell": {"a": 4.705, "b": 7.306, "c": 7.516, "alpha": 106.23, "beta": 102.12, "gamma": 90.3}, "sites": [["Ba", "2i", 0.1691, 0.3317, 0.2772], ["P", "2i", 0.3576, 0.1907, 0.7951], ["F", "2i", 0.1096, 0.0691, 0.8459], ["F", "2i", 0.1492, 0.1808, 0.5941], ["F", "2i", 0.2149, 0.386, 0.8942], ["F", "2i", 0.2837, 0.5905, 0.5946], ["F", "2i", 0.3951, 0.6865, 0.2478], ["F", "2i", 0.4367, 0.7954, 0.9973], ["F", "2i", 0.5048, 0.0045, 0.2964]], "relaxed_in": "r²SCAN", "starting_structure": "a guess, made by putting other elements into another crystal's structure, and relaxing or resizing it with learned potentials"}, "values": {"host_band_gap_eV": 8.68, "stable_charges": [1, -1], "transition_levels": [{"charges": "+1/-1", "above_valence_band_eV": 5.62, "below_conduction_band_eV": 3.07}]}, "ground_state": {"method": "r²SCAN", "program": "our DFT code", "energy_above_hull_meV_per_atom": 0, "magnetic_order": "none"}, "notes_on_the_results": {"notes": ["VASP then ran HSE06 on three of the defect's structures and on the perfect cell, with the atoms held. Those are the states that were stable in r²SCAN or might become so, and the hybrid hasn't tested any other charge. The valence-band top is the perfect cell's highest level, moved by r²SCAN's step from its k-point to the true top, and the gap of 8.7 eV is HSE06's by our DFT code.", "As the Fermi level rises through the gap, the defect's charge goes from +1 to −1. (+1/−1) lies 5.62 eV above the valence-band top and 3.07 eV below the conduction-band bottom. It takes more than one electron at once (negative U), and there the charge 0 lies 0.70 eV higher.", "Counting from the valence-band top, the study from r²SCAN's energies, in the same gap, has (+1/−1) at 5.50 eV.", "At a charge of +1, it has 8 F at 2.11 to 3.07 Å, where Ba had 9 F at 2.52 to 3.06 Å (of which 1 F is now 3.62 Å away), and lies 0.5 Å off the site, and 2 F atoms have moved 0.6 to 0.8 Å towards the defect's site. At a charge of −1, it has 6 F at 1.97 to 2.75 Å, where Ba had 9 F at 2.52 to 3.06 Å (of which 3 F are now 3.33 to 4.04 Å away), and lies 0.6 Å off the site, and one F atom has moved 1.7 Å towards the defect's site.", "HSE06 often makes so wide a gap too narrow, by a few tenths of an eV or, in the widest, by over 2 eV, so levels may lie further from one edge or both than is given, and one just inside the true gap may be missed."]}, "run_times": {"this_property": ["Our DFT code, r²SCAN single point (18 atoms, 45 k-points): 16 s on 4 vCPUs (Intel Xeon).", "Our DFT code, HSE06 single point (18 atoms, 24 k-points): 69 s on 16 vCPUs (Intel Xeon).", "Our DFT code, r²SCAN single point with band energies (18 atoms, 96 k-points, bands at 4 k-points): 17 s on 16 vCPUs (Intel Xeon).", "Our DFT code, r²SCAN DFPT Γ-point phonons, permittivity and Born charges with their ground state (18 atoms, 45 k-points, further k-points of its own for the field's response): 32 s on 16 vCPUs (AMD EPYC).", "pydefect, finite-size charge corrections, 13 runs: 2 to 3 s each on 4 vCPUs, summing to 31 s.", "Its runs, timed or not, include those on the perfect crystal, and the semilocal search for the defect's structures."]}}